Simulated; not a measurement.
{"formula": "Cd3BeTe4", "space_group": "P-43m", "property": "point defect", "of": {"defect": "interstitial Be"}, "method": {"name": "HSE06 supercell at one k-point, with the atoms held where r²SCAN+rVV10 left them after a search in PBEsol, and corrected for its size", "program": "VASP 6.6.1, with our DFT code for the band gap and the permittivities, and pydefect 0.10.1 for the correction"}, "notes": ["Charges from +2 to −4 were calculated, in a supercell of 48 atoms whose images lie 10.9 Å apart. There, at one mean-value k-point, away from Γ, VASP relaxed 17 defect structures with PBEsol, and then, with r²SCAN+rVV10, the best at each charge that the defect held. A relaxation stops, often at its first step in the second functional, once it is predicted to gain under 4 meV more in the first or 8 meV in the second, and that gain is counted. One that runs out of steps may have up to 50 meV left. The size correction (after Kumagai and Oba) uses a static permittivity of 10.2.", "Each charge's spin was chosen at a k-point that splits degenerate levels, and in PBEsol unless another came close there, so a higher one may be the true one. Only its likeliest places were calculated, so a lower one may have been missed. Only the nearest neighbours are listed, so longer bonds may be left out.", "The remaining notes are on the crystal's structure and ground state.", "The gap in r²SCAN+rVV10 is typically 20 to 30% too narrow, by our tests.", "With spin–orbit coupling a gap in r²SCAN+rVV10 is usually too narrow, so it needn't be nearer the real one than the gap without."], "caution": "Some of these results are doubtful; see the notes after them.", "values": {"host_band_gap_eV": 2.1, "stable_charges": null, "transition_levels": [{"charges": "+2/-1", "above_valence_band_eV": null, "below_conduction_band_eV": null}]}, "structure": {"cell": {"a": 6.294}, "sites": [["Cd", "3c", 0, 0.5, 0.5], ["Be", "1a", 0, 0, 0], ["Te", "4e", 0.2278, 0.2278, 0.2278]], "relaxed_in": "r²SCAN+rVV10", "starting_structure": "a calculated one, made by putting other elements into a structure from the Materials Project or the Crystallography Open Database and relaxing it with the learned potential PET-OMat"}, "ground_state": {"method": "r²SCAN+rVV10", "program": "our DFT code", "energy_above_hull_meV_per_atom": 30, "magnetic_order": "none"}, "notes_on_the_results": {"notes": ["VASP then ran HSE06 on six of the defect's structures and on the perfect cell, with the atoms held. Those are the states that were stable in r²SCAN or might become so, and the hybrid hasn't tested any other charge. The valence-band top is the perfect cell's highest level, moved by r²SCAN's step from its k-point to the true top, and the gap of 2.1 eV is HSE06's by our DFT code. These values leave out spin–orbit coupling, which narrows the ground state's gap by 0.26 eV.", "The study in r²SCAN has these doubts. At a charge of 0 the search missed a lower structure, that of the next charge, so its energy and levels aren't settled. The hybrid ran only on its structures, so a level beside a charge of 0 isn't settled here either.", "As the Fermi level rises through the gap, the defect's charge seems to go from +2 to −1. (+2/−1) isn't settled, and came out 1.76 eV above the valence-band top and 0.33 eV below the conduction-band bottom. It takes more than one electron at once (negative U), and there the charge +1 lies 0.06 eV higher and 0 lies 0.31 eV higher.", "Counting from the valence-band top, the study from r²SCAN+rVV10's energies, in the same gap, has (+2/−1) at 1.62 eV. Not all of that study's levels are settled.", "At a charge of +2, it has 4 Te at 2.53 to 2.56 Å. At a charge of −1, with one unpaired electron and 58% of the atoms' spin on one Cd, one Be and one Te, it has 2 Te at 2.37 to 2.45 Å and 3 Cd at 2.40 to 2.72 Å, and one Cd atom has moved 1.6 Å towards it.", "At a charge of −4 at least one starting structure didn't settle, or rearranged the whole cell, and is left out. At a charge of −1 the defect has more electrons than its kind usually holds. The extra electrons may be trapped on the host's atoms beside it, and no run shows whether they would be lower if trapped far away."], "on_the_method": {"known_error": "This sort of defect wasn't checked systematically, but donors' levels deeper than 0.1 eV were 0.3 eV from measured ones on average, and anion vacancies' 0.5 eV."}}, "run_times": {"this_property": ["Our DFT code, r²SCAN single point, 2 runs (8 atoms): 6 s (54 k-points) and 12 s (256 k-points) on 4 vCPUs (AMD EPYC).", "Our DFT code, r²SCAN single point with band energies, 2 runs (8 atoms, 54 k-points): 6 s (bands at 8 k-points) and 7 s (bands at 19 k-points) on 4 vCPUs (AMD EPYC).", "Our DFT code, HSE06 single point with band energies (8 atoms, 54 k-points, bands at 2 k-points): 37 s on 16 vCPUs (AMD EPYC).", "Our DFT code, r²SCAN single point with band energies (8 atoms, 5×5×5 k-mesh, bands at 4 k-points): 9 s on 4 vCPUs (AMD EPYC).", "Our DFT code, r²SCAN DFPT Γ-point phonons, permittivity and Born charges with their ground state (8 atoms, 54 k-points, 6×6×6 k-mesh for the density and further k-points of its own for the field's response): 1.8 min on 4 vCPUs (AMD EPYC).", "pydefect, finite-size charge corrections, 25 runs: 2 to 4 s each on 4 vCPUs (AMD EPYC), summing to 67 s.", "Its runs, timed or not, include those on the perfect crystal, and the semilocal search for the defect's structures."]}}